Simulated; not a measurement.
{"formula": "C12H26S2", "space_group": "P-1", "property": "electric field gradients and quadrupole couplings", "method": {"name": "r²SCAN+rVV10", "program": "dft", "known_error": "In our tests on 74 crystals, 83 quadrupole couplings of various elements lay typically 10% from the measured ones, and within 25% four times in five, though small ones can be far off."}, "notes": ["The gradients are for atoms at rest. Vzz is the tensor's principal value of largest size. A coupling is the size of eQVzz/h, for the isotope's tabulated quadrupole moment Q (Stone, IAEA, INDC(NDS)-0833, 2021). A site's number counts its element's sites in the structure's order.", "Our tests had no ²H. Where water or a CH₃, NH₃ or NH₄ group turns, a measured coupling is an average, and can be far smaller.", "The remaining notes are on the crystal's structure and ground state.", "In a crystal of molecules, the gap in r²SCAN+rVV10 was typically 35 to 45% narrower than by G₀W₀ in our tests."], "caution": "Some of these results are doubtful; see the notes after them.", "values": {"sites": {"C1": {"Vzz_1e21_V_per_m2": 0.57, "asymmetry": 0.91}, "C2": {"Vzz_1e21_V_per_m2": -0.43, "asymmetry": 0.63}, "C3": {"Vzz_1e21_V_per_m2": 2.71, "asymmetry": 0.18}, "C4": {"Vzz_1e21_V_per_m2": -0.3, "asymmetry": 0.11}, "C5": {"Vzz_1e21_V_per_m2": -0.3, "asymmetry": 0.11}, "C6": {"Vzz_1e21_V_per_m2": -0.28, "asymmetry": 0.14}, "H1": {"Vzz_1e21_V_per_m2": 2.66, "asymmetry": 0.03, "isotope": "2H", "quadrupole_coupling_size_MHz": 0.184, "highest_NQR_line_MHz": 0.139}, "H2": {"Vzz_1e21_V_per_m2": 2.72, "asymmetry": 0.03, "isotope": "2H", "quadrupole_coupling_size_MHz": 0.188, "highest_NQR_line_MHz": 0.142}, "H3": {"Vzz_1e21_V_per_m2": 2.7, "asymmetry": 0.03, "isotope": "2H", "quadrupole_coupling_size_MHz": 0.187, "highest_NQR_line_MHz": 0.142}, "H4": {"Vzz_1e21_V_per_m2": 2.7, "asymmetry": 0.02, "isotope": "2H", "quadrupole_coupling_size_MHz": 0.186, "highest_NQR_line_MHz": 0.141}, "H5": {"Vzz_1e21_V_per_m2": 2.12, "asymmetry": 0.16, "isotope": "2H", "quadrupole_coupling_size_MHz": 0.147, "highest_NQR_line_MHz": 0.116}, "H6": {"Vzz_1e21_V_per_m2": 2.72, "asymmetry": 0.03, "isotope": "2H", "quadrupole_coupling_size_MHz": 0.188, "highest_NQR_line_MHz": 0.142}, "H7": {"Vzz_1e21_V_per_m2": 2.74, "asymmetry": 0.02, "isotope": "2H", "quadrupole_coupling_size_MHz": 0.189, "highest_NQR_line_MHz": 0.143}, "H8": {"Vzz_1e21_V_per_m2": 2.66, "asymmetry": 0.03, "isotope": "2H", "quadrupole_coupling_size_MHz": 0.184, "highest_NQR_line_MHz": 0.139}, "H9": {"Vzz_1e21_V_per_m2": 2.72, "asymmetry": 0.03, "isotope": "2H", "quadrupole_coupling_size_MHz": 0.188, "highest_NQR_line_MHz": 0.142}, "H10": {"Vzz_1e21_V_per_m2": 2.72, "asymmetry": 0.04, "isotope": "2H", "quadrupole_coupling_size_MHz": 0.188, "highest_NQR_line_MHz": 0.143}, "H11": {"Vzz_1e21_V_per_m2": 2.73, "asymmetry": 0.02, "isotope": "2H", "quadrupole_coupling_size_MHz": 0.189, "highest_NQR_line_MHz": 0.143}, "H12": {"Vzz_1e21_V_per_m2": 2.72, "asymmetry": 0.02, "isotope": "2H", "quadrupole_coupling_size_MHz": 0.188, "highest_NQR_line_MHz": 0.142}, "H13": {"Vzz_1e21_V_per_m2": 2.72, "asymmetry": 0.02, "isotope": "2H", "quadrupole_coupling_size_MHz": 0.188, "highest_NQR_line_MHz": 0.142}, "S": {"Vzz_1e21_V_per_m2": -24.0, "asymmetry": 0.65, "Vzz_axis": "at 90° to the line to its nearest atom, an H", "isotope": "33S", "quadrupole_coupling_size_MHz": 40.2, "highest_NQR_line_MHz": 21.5}}}, "structure": {"cell": {"a": 3.969, "b": 5.205, "c": 15.419, "alpha": 85.18, "beta": 87.43, "gamma": 87.89}, "sites": [["C", "2i", 0.0358, 0.4442, 0.2156], ["C", "2i", 0.0713, 0.3038, 0.7456], ["C", "2i", 0.1743, 0.4918, 0.1224], ["C", "2i", 0.2143, 0.3427, 0.6523], ["C", "2i", 0.3092, 0.09, 0.6129], ["C", "2i", 0.4538, 0.1265, 0.5197], ["H", "2i", 0.0177, 0.4191, 0.9203], ["H", "2i", 0.029, 0.452, 0.6118], ["H", "2i", 0.1464, 0.8209, 0.2522], ["H", "2i", 0.1782, 0.6837, 0.7827], ["H", "2i", 0.0689, 0.0705, 0.0805], ["H", "2i", 0.0866, 0.9704, 0.6149], ["H", "2i", 0.2283, 0.3414, 0.2553], ["H", "2i", 0.2586, 0.198, 0.7864], ["H", "2i", 0.2704, 0.2373, 0.479], ["H", "2i", 0.3836, 0.6235, 0.1186], ["H", "2i", 0.4361, 0.4631, 0.6501], ["H", "2i", 0.3227, 0.7549, 0.4823], ["H", "2i", 0.4931, -0.0198, 0.6538], ["S", "2i", 0.3527, 0.206, 0.0747]], "relaxed_in": "r²SCAN+rVV10", "starting_structure": "a measured one from the Crystallography Open Database"}, "ground_state": {"method": "r²SCAN+rVV10", "program": "dft", "energy_above_hull_meV_per_atom": 40, "magnetic_order": "none"}, "notes_on_the_results": {"notes": ["By Löwdin's projections, S's p orbital along the axis of Vzz holds 1.93 electrons, and the two across it 1.21 each on average. These counts move charge from anions to cations, so they compare only between sites with like neighbours, and to about 0.03 electron. In our tests such counts followed large changes of a gradient, but not always those of about 10%.", "Where the asymmetry is near 1, Vzz's sign and axis say little.", "The remaining notes are on the crystal's structure and ground state.", "Its volume ends 11% smaller than in the measured structure from which it began. The calculation leaves out thermal and zero-point expansion."]}, "run_times": {"this_property": ["r²SCAN+rVV10 single point with electric field gradients (40 atoms, 120 k-points): 10 s on 16 vCPUs (AMD EPYC).", "r²SCAN+rVV10 single point (40 atoms, 120 k-points): 15 s on 16 vCPUs (AMD EPYC).", "Together these used 6.7 vCPU-minutes."]}}